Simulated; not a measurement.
{"series": "Wet etching of SiH₂(OSiH₃)–OSiH₃, with 3 further water molecules", "what_changes": "the etchant", "about": "These values are gathered from the members' own records, and the series may have further members that aren't given here. A pair of members is compared in the methods that have both. The methods disagree on it if two put it in opposite orders, each by more than any stated margin, and it's otherwise too close to tell if one is within that margin. Signs are counted likewise. A percentage is null where the mean size is within the margin. Agreement between methods doesn't show that they're right.", "quantities": [{"quantity": "the free-energy barrier at 25 °C, in kJ/mol, as the largest rise from the separate reactants, their complex or an intermediate", "methods_and_checks": ["Each cluster is a free molecule, whose name gives the bond that breaks after a dash, or as atoms 1 and 2 of its SMILES, and one step's rate isn't a film's etch rate. The functionals' values are def2-TZVPD single points by PySCF 2.15.1, in SMD water unless another continuum is named, on B3LYP-D4's structures, which a learned potential proposed, and with B3LYP-D4's vibrations. Any CCSD(T) is Psi4 1.11's DLPNO, with MP2's correction to the basis limit and ωB97M-V's solvation. The separate reactants are the cluster alone, and the etchant with its waters, each at 1 mol/L but for water, which is pure. Every method's barrier is along the path whose top is the lowest found by ωB97M-V, though it may start from a minimum beside that path, and every method's highest free energy is on that same path, which needn't be the lowest by the other methods. These calculations missed their check against measurements. ωB97M-V's barriers are 13 kJ/mol (17%) off on average for molecules in water, and order 49 of 53 clearly different pairs rightly, but its differences are about as far off as the measured ones are large. Against films' etch rates it's 27 kJ/mol (30%) off for Si, Ge and their compounds, and 44 (54%) too low for metals' oxides. It orders only 24 of 35 clear pairs of films rightly, and wrongly makes nitride faster than silica in dilute HF, and Ge slower than Si in H₂O₂.", {"for": ["OH⁻", "H₃O⁺ (hydrolysis)", "water, helped by H₃PO₄"], "about": "Water's own path also runs in such a bath, so a barrier above water's doesn't mean that this etchant slows the step."}, {"for": ["H₃O⁺ (hydrolysis)"], "about": "H₃O⁺ has to stay beside the bond, and one of its own few waters attacks, so its barrier is probably higher than in a bath. "}, {"for": ["HF with H₃O⁺"], "about": "The etchant's parts start together, and the cost of bringing them together from a dilute bath is left out."}], "members": [{"member": "water", "note": "Associative. Its record lists a doubt.", "ωB97M-V": 76.1, "PBE0-D3(BJ)": 69.0, "r²SCAN-D4": 62.3, "LC-ωPBE-D3(BJ)": 73.3, "CCSD(T)": 86.8, "ωB97M-V in C-PCM": 83.5}, {"member": "OH⁻", "note": "Associative.", "ωB97M-V": 40.1, "PBE0-D3(BJ)": 42.4, "r²SCAN-D4": 36.5, "LC-ωPBE-D3(BJ)": 43.7, "CCSD(T)": 48.1, "ωB97M-V in C-PCM": 44.2}, {"member": "H₃O⁺ (hydrolysis)", "note": "Associative.", "PBE0-D3(BJ)": 79.6, "r²SCAN-D4": 77.3, "LC-ωPBE-D3(BJ)": 81.0, "CCSD(T)": 89.0, "ωB97M-V in C-PCM": 81.4}, {"member": "HF", "note": "Associative.", "ωB97M-V": 50.9, "PBE0-D3(BJ)": 50.4, "r²SCAN-D4": 42.1, "LC-ωPBE-D3(BJ)": 50.9, "CCSD(T)": 65.8, "ωB97M-V in C-PCM": 63.1}, {"member": "F⁻", "note": "Associative. Its record lists a doubt.", "ωB97M-V": 68.0, "PBE0-D3(BJ)": 67.0, "r²SCAN-D4": 60.6, "LC-ωPBE-D3(BJ)": 74.5, "CCSD(T)": 71.0, "ωB97M-V in C-PCM": 67.5}, {"member": "HF₂⁻", "note": "Associative.", "ωB97M-V": 53.6, "PBE0-D3(BJ)": 57.8, "r²SCAN-D4": 52.1, "LC-ωPBE-D3(BJ)": 59.1, "CCSD(T)": 62.1, "ωB97M-V in C-PCM": 51.7}, {"member": "HF with H₃O⁺", "note": "Associative. Its zero leaves out the coming together of HF and H₃O⁺ from a dilute bath, whose free energy is +21 kJ/mol by ωB97M-V at 1 mol/L, from three waters round each.", "ωB97M-V": 65.6, "PBE0-D3(BJ)": 65.1, "r²SCAN-D4": 62.9, "LC-ωPBE-D3(BJ)": 66.4, "ωB97M-V in C-PCM": 75.1}, {"member": "H₃PO₄", "note": "Associative.", "ωB97M-V": 69.1, "PBE0-D3(BJ)": 64.1, "r²SCAN-D4": 63.2, "LC-ωPBE-D3(BJ)": 67.0, "ωB97M-V in C-PCM": 77.7}, {"member": "water, helped by H₃PO₄", "note": "Associative.", "PBE0-D3(BJ)": 70.7, "r²SCAN-D4": 66.4, "LC-ωPBE-D3(BJ)": 71.9, "ωB97M-V in C-PCM": 87.2}]}, {"quantity": "the path's highest free energy above the separate reactants at 25 °C, in kJ/mol", "methods_and_checks": ["Each cluster is a free molecule, whose name gives the bond that breaks after a dash, or as atoms 1 and 2 of its SMILES, and one step's rate isn't a film's etch rate. The functionals' values are def2-TZVPD single points by PySCF 2.15.1, in SMD water unless another continuum is named, on B3LYP-D4's structures, which a learned potential proposed, and with B3LYP-D4's vibrations. Any CCSD(T) is Psi4 1.11's DLPNO, with MP2's correction to the basis limit and ωB97M-V's solvation. The separate reactants are the cluster alone, and the etchant with its waters, each at 1 mol/L but for water, which is pure. Every method's barrier is along the path whose top is the lowest found by ωB97M-V, though it may start from a minimum beside that path, and every method's highest free energy is on that same path, which needn't be the lowest by the other methods. These calculations missed their check against measurements. ωB97M-V's barriers are 13 kJ/mol (17%) off on average for molecules in water, and order 49 of 53 clearly different pairs rightly, but its differences are about as far off as the measured ones are large. Against films' etch rates it's 27 kJ/mol (30%) off for Si, Ge and their compounds, and 44 (54%) too low for metals' oxides. It orders only 24 of 35 clear pairs of films rightly, and wrongly makes nitride faster than silica in dilute HF, and Ge slower than Si in H₂O₂.", {"for": ["OH⁻", "H₃O⁺ (hydrolysis)", "water, helped by H₃PO₄"], "about": "Water's own path also runs in such a bath, so a barrier above water's doesn't mean that this etchant slows the step."}, {"for": ["H₃O⁺ (hydrolysis)"], "about": "H₃O⁺ has to stay beside the bond, and one of its own few waters attacks, so its barrier is probably higher than in a bath. "}, {"for": ["HF with H₃O⁺"], "about": "The etchant's parts start together, and the cost of bringing them together from a dilute bath is left out."}], "members": [{"member": "water", "ωB97M-V": 76.1, "PBE0-D3(BJ)": 69.0, "r²SCAN-D4": 62.3, "LC-ωPBE-D3(BJ)": 73.3, "CCSD(T)": 86.8, "ωB97M-V in C-PCM": 83.5}, {"member": "OH⁻", "ωB97M-V": 40.1, "PBE0-D3(BJ)": 42.4, "r²SCAN-D4": 36.5, "LC-ωPBE-D3(BJ)": 43.7, "CCSD(T)": 48.1, "ωB97M-V in C-PCM": 44.2}, {"member": "H₃O⁺ (hydrolysis)", "PBE0-D3(BJ)": 79.6, "r²SCAN-D4": 77.3, "LC-ωPBE-D3(BJ)": 81.0, "CCSD(T)": 89.0, "ωB97M-V in C-PCM": 81.4}, {"member": "HF", "ωB97M-V": 50.9, "PBE0-D3(BJ)": 50.4, "r²SCAN-D4": 42.1, "LC-ωPBE-D3(BJ)": 50.9, "CCSD(T)": 65.8, "ωB97M-V in C-PCM": 63.1}, {"member": "F⁻", "ωB97M-V": 68.0, "PBE0-D3(BJ)": 67.0, "r²SCAN-D4": 60.6, "LC-ωPBE-D3(BJ)": 74.5, "CCSD(T)": 71.0, "ωB97M-V in C-PCM": 67.5}, {"member": "HF₂⁻", "ωB97M-V": 53.6, "PBE0-D3(BJ)": 57.8, "r²SCAN-D4": 52.1, "LC-ωPBE-D3(BJ)": 59.1, "CCSD(T)": 62.1, "ωB97M-V in C-PCM": 51.7}, {"member": "HF with H₃O⁺", "ωB97M-V": 65.6, "PBE0-D3(BJ)": 65.1, "r²SCAN-D4": 62.9, "LC-ωPBE-D3(BJ)": 66.4, "ωB97M-V in C-PCM": 75.1}, {"member": "H₃PO₄", "ωB97M-V": 69.1, "PBE0-D3(BJ)": 64.1, "r²SCAN-D4": 63.2, "LC-ωPBE-D3(BJ)": 67.0, "ωB97M-V in C-PCM": 77.7}, {"member": "water, helped by H₃PO₄", "PBE0-D3(BJ)": 70.7, "r²SCAN-D4": 66.4, "LC-ωPBE-D3(BJ)": 71.9, "ωB97M-V in C-PCM": 87.2}]}, {"quantity": "the free energy of the whole reaction with the neutral reagent, between separate molecules with no explicit water at 25 °C, in kJ/mol", "methods_and_checks": ["Each cluster is a free molecule, whose name gives the bond that breaks after a dash, or as atoms 1 and 2 of its SMILES, and one step's rate isn't a film's etch rate. The functionals' values are def2-TZVPD single points by PySCF 2.15.1, in SMD water unless another continuum is named, on B3LYP-D4's structures, which a learned potential proposed, and with B3LYP-D4's vibrations. Any CCSD(T) is Psi4 1.11's DLPNO, with MP2's correction to the basis limit and ωB97M-V's solvation. The separate reactants are the cluster alone, and the etchant with its waters, each at 1 mol/L but for water, which is pure.", "Against eight measured equilibria, ωB97M-V's net reactions are 28 kJ/mol (109%) too favourable for the four in which HF replaces a borate's OH, and 6 (47%) off on average for the rest.", {"for": ["HF"], "about": "Against the NBS tables (Wagman et al., J. Phys. Chem. Ref. Data 11, Suppl. 2, 1982), ωB97M-V in SMD hydrates a lone HF 14 kJ/mol (43%) too weakly, and a water 4 kJ/mol (16%) too strongly, which by itself makes the side with HF too high."}], "members": [{"member": "water", "ωB97M-V": 3.7, "PBE0-D3(BJ)": 4.7, "r²SCAN-D4": 2.9, "LC-ωPBE-D3(BJ)": 6.5, "CCSD(T)": 6.2, "ωB97M-V in C-PCM": 3.8}, {"member": "HF", "ωB97M-V": -27.2, "PBE0-D3(BJ)": -24.4, "r²SCAN-D4": -29.2, "LC-ωPBE-D3(BJ)": -23.3, "CCSD(T)": -25.1, "ωB97M-V in C-PCM": -24.3}, {"member": "H₃PO₄", "ωB97M-V": 10.6, "PBE0-D3(BJ)": 11.1, "r²SCAN-D4": 12.2, "LC-ωPBE-D3(BJ)": 9.8, "CCSD(T)": 11.4, "ωB97M-V in C-PCM": 13.8}], "agreement": {"margin": 4.0, "all methods": {"on_each_member's_sign": {"agree": 2, "disagree": 0, "too_close_to_tell": 1}, "on_each_pair's_order": {"agree": 2, "disagree": 0, "too_close_to_tell": 1}}, "PBE0-D3(BJ) against ωB97M-V": {"on_each_member's_sign": {"agree": 2, "disagree": 0, "too_close_to_tell": 1}, "on_each_pair's_order": {"agree": 3, "disagree": 0}, "mean_difference": 1.43, "mean_absolute_difference_as_percent_of_the_mean_size": 10.4, "mean_absolute_difference_in_changes_between_members_as_percent_of_their_mean_size": 6.1}, "r²SCAN-D4 against ωB97M-V": {"on_each_member's_sign": {"agree": 2, "disagree": 0, "too_close_to_tell": 1}, "on_each_pair's_order": {"agree": 3, "disagree": 0}, "mean_difference": -0.4, "mean_absolute_difference_as_percent_of_the_mean_size": 10.6, "mean_absolute_difference_in_changes_between_members_as_percent_of_their_mean_size": 9.5}, "LC-ωPBE-D3(BJ) against ωB97M-V": {"on_each_member's_sign": {"agree": 2, "disagree": 0, "too_close_to_tell": 1}, "on_each_pair's_order": {"agree": 2, "disagree": 0, "too_close_to_tell": 1}, "mean_difference": 1.97, "mean_absolute_difference_as_percent_of_the_mean_size": 18.1, "mean_absolute_difference_in_changes_between_members_as_percent_of_their_mean_size": 12.4}, "CCSD(T) against ωB97M-V": {"on_each_member's_sign": {"agree": 2, "disagree": 0, "too_close_to_tell": 1}, "on_each_pair's_order": {"agree": 3, "disagree": 0}, "mean_difference": 1.8, "mean_absolute_difference_as_percent_of_the_mean_size": 13.0, "mean_absolute_difference_in_changes_between_members_as_percent_of_their_mean_size": 4.5}, "ωB97M-V in C-PCM against ωB97M-V": {"on_each_member's_sign": {"agree": 2, "disagree": 0, "too_close_to_tell": 1}, "on_each_pair's_order": {"agree": 3, "disagree": 0}, "mean_difference": 2.07, "mean_absolute_difference_as_percent_of_the_mean_size": 14.9, "mean_absolute_difference_in_changes_between_members_as_percent_of_their_mean_size": 8.2}}}]}